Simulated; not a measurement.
{"formula": "Sb2Se3", "space_group": "P2_1/m", "property": "surface energy and band edges", "of": {"face": "(1 0 -1)", "termination": "Se, with SbSe2 at 0.30 Å beneath it as cut"}, "method": {"name": "r²SCAN+rVV10 on a slab, with HSE06 for the band edges that are marked so", "program": "dft", "known_error": "In our tests on ten faces, ionisation energies were on average 0.4 eV off in HSE06 and 0.8 in r²SCAN, and up to 1.1 and 1.7 too low (MgO), and seven faces' affinities 0.3 and 0.4 eV off on average, and up to 0.9 and 1.2; the surface energy is untested."}, "notes": ["Layers, chains or molecules can stay where the learned potential left them, with forces under the limit, so the outer atoms' moves are unsure.", "The cut breaks only long contacts, 4.1 Sb–Se (3.45 Å) per nm², for the two new faces together.", "The slab is bare and stoichiometric. A learned potential (PET-OMat) chose its cut and starting positions, from which r²SCAN+rVV10 relaxed it, with its middle held. A reconstruction may have been missed.", "The values leave out spin–orbit coupling."], "caution": "The crystal's structure or ground state is in some doubt; see the notes after the results.", "structure": {"cell": {"a": 6.317, "b": 3.997, "c": 11.278, "beta": 97.17}, "sites": [["Sb", "2e", 0.18, 0.25, 0.1252], ["Sb", "2e", 0.2367, 0.25, 0.4706], ["Se", "2e", 0.5888, 0.25, 0.3703], ["Se", "2e", 0.7721, 0.25, 0.0504], ["Se", "2e", 0.9334, 0.25, 0.7043]], "relaxed_in": "r²SCAN+rVV10", "starting_structure": "a calculated one from the Open Quantum Materials Database", "slab": {"atoms": 40, "thickness_A": 23.1, "surface_cell": {"a": 4.0, "b": 12.22, "gamma": 90.0}}}, "values": {"surface_energy_J_per_m2": 0.19, "ionisation_energy_eV": 4.76, "electron_affinity_eV": 4.44, "ionisation_energy_hse06_eV": 4.84, "electron_affinity_hse06_eV": 4.34, "gap_at_face_eV": 0.32, "tensile_surface_stress_averaged_over_directions_N_per_m": 0.1, "outer_atoms_move_out_from_slab_middle_A": {"Se": -0.12}}, "measured": ["Measured on Sb2Se3 (Pnma): electron affinity 4.15 eV.", "Measured on Sb2Se3 (orthorhombic, Pbnm setting, Pnma): ionisation energy 5.13 eV ((100) face, XPS valence band edge and secondary electron cut-off)."], "ground_state": {"method": "r²SCAN+rVV10", "program": "dft", "energy_above_hull_meV_per_atom": 43, "magnetic_order": "none"}, "notes_on_the_results": {"notes": ["The remaining notes are on the crystal's structure and ground state.", "The crystal's relaxation moved far from the starting structure.", "The crystal lies 43 meV per atom above another structure of this formula, a measured one (COD 1537807) in space group Pnma, whose strongest bonds, judged by their lengths, form chains.", "In r²SCAN+rVV10, a gap as narrow as this crystal's is often half the real one, or less."]}, "run_times": {"this_property": ["The learned potential PET-OMat, first guess at the structure, which DFT may not use (10 atoms): 8 s on 4 vCPUs (Intel Xeon).", "The learned potential PET-OMat, screening and relaxations of candidate slabs, 3 runs (at most 128 atoms): from 52 s (1 face) to 3.6 min (14 faces) on 16 vCPUs (AMD EPYC), summing to 5.5 min.", "r²SCAN+rVV10 relaxation in a fixed cell, 8 runs (cell with vacuum): from 34 s (20 atoms, 12 k-points, 11 steps) to 3.7 min (60 atoms, 12 k-points, 9 steps) on 16 vCPUs (AMD EPYC), summing to 13 min.", "r²SCAN+rVV10 single point, 15 runs: from 9 s (10 atoms, 144 k-points) to 3.4 min (60 atoms, 63 k-points, cell with vacuum) on 16 vCPUs (AMD EPYC), summing to 15 min.", "r²SCAN+rVV10 single point (20 atoms, 10 k-points, cell with vacuum): 37 s on 4 vCPUs (AMD EPYC).", "r²SCAN+rVV10 single point with band energies, 3 runs (cell with vacuum): from 44 s (30 atoms, 24 k-points, bands at 21 k-points) to 2.5 min (60 atoms, 20 k-points, bands at 16 k-points) on 16 vCPUs (AMD EPYC), summing to 4.2 min.", "r²SCAN+rVV10 single point with band energies, 2 runs (10 atoms, bands at 1 k-point): 16 s (70 k-points) and 18 s (72 k-points) on 4 vCPUs (AMD EPYC).", "HSE06 single point with band energies (10 atoms, 70 k-points, bands at 6 k-points): 49 s on 16 vCPUs (AMD EPYC).", "HSE06 single point, 2 runs (10 k-points, cell with vacuum): 19 min (20 atoms) and 50 min (30 atoms) on 16 vCPUs (AMD EPYC).", "Together these used 29 vCPU-hours.", "These runs were for 4 cuts of its faces together."]}}